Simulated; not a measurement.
{"formula": "Sb2S3", "space_group": "C2/m", "property": "point defect", "of": {"defect": "Sn on Sb's site", "site": ["Sb", "4i", 0.1284, 0, 0.4894]}, "method": {"name": "HSE06 supercell at one k-point, with the atoms held where r²SCAN+rVV10 left them after a search in PBEsol, and corrected for its size", "program": "VASP 6.6.1, with our DFT code for the band gap and the permittivities, and pydefect 0.10.1 for the correction"}, "notes": ["Only the nearest neighbours are listed, so longer bonds may be left out.", "The remaining notes are on the crystal's structure and ground state.", "The gap in r²SCAN+rVV10 is typically 20 to 30% too narrow, by our tests."], "caution": "Some of these results are doubtful; see the notes after them.", "structure": {"cell": {"a": 13.762, "b": 3.805, "c": 11.176, "beta": 80.95}, "sites": [["Sb", "4i", 0.1284, 0, 0.4894], ["Sb", "4i", 0.2847, 0, 0.8319], ["S", "4i", 0.1342, 0, 1.0729], ["S", "4i", 0.2925, 0, 0.3682], ["S", "4i", 0.4263, 0, 0.6556]], "relaxed_in": "r²SCAN+rVV10", "starting_structure": "a guess, made by putting other elements into a known structure and scaling its cell"}, "values": {"host_band_gap_eV": 1.61, "stable_charges": [1, -1], "transition_levels": [{"charges": "+1/-1", "above_valence_band_eV": 0.68, "below_conduction_band_eV": 0.93}]}, "ground_state": {"method": "r²SCAN+rVV10", "program": "our DFT code", "energy_above_hull_meV_per_atom": 50, "magnetic_order": "none"}, "notes_on_the_results": {"notes": ["Charges from +1 to −1 were calculated, in a supercell of 50 atoms whose images lie 11.2 Å apart. There, at one mean-value k-point, away from Γ, VASP relaxed nine defect structures with PBEsol, and then, with r²SCAN+rVV10, the best at each charge that the defect held. A relaxation stops, often at its first step in the second functional, once it is predicted to gain under 4 meV more in the first or 8 meV in the second, and that gain is counted. One that runs out of steps may have up to 50 meV left. The size correction (after Kumagai and Oba) uses a static permittivity of 9 to 70 by axis. Of two sites it is on the one that is lowest at a charge of −1, by 0.00 eV in PBEsol. Its other charges were started only there, and on another site its levels may differ.", "VASP then ran HSE06 on four of the defect's structures and on the perfect cell, with the atoms held. Those are the states that were stable in r²SCAN or might become so, and the hybrid hasn't tested any other charge. The valence-band top is the perfect cell's highest level, moved by r²SCAN's step from its k-point to the true top, and the gap of 1.6 eV is HSE06's by our DFT code. These values leave out spin–orbit coupling, which narrows the ground state's gap by 0.04 eV.", "As the Fermi level rises through the gap, the defect's charge goes from +1 to −1. (+1/−1) lies 0.68 eV above the valence-band top and 0.93 eV below the conduction-band bottom. It takes more than one electron at once (negative U), and there the charge 0 lies 0.20 eV higher.", "Counting from the valence-band top, the study from r²SCAN+rVV10's energies, in the same gap, has (+1/−1) at 0.67 eV.", "At a charge of −1, it has 5 S at 2.59 to 2.84 Å, where Sb had 5 S at 2.44 to 2.81 Å. At a charge of +1, it has 5 S at 2.40 to 2.60 Å, where Sb had 5 S at 2.44 to 2.81 Å, and lies 0.6 Å off the site.", "The remaining notes are on the crystal's structure and ground state.", "The crystal's relaxation moved far from the starting structure.", "Started from a learned potential's guess instead, DFT relaxes the crystal into another form, with space group C2/m and 26.08 Å³ per atom, which is 12 meV per atom lower.", "The crystal lies 50 meV per atom above another structure of this formula, one from the Materials Project in space group Pnma."], "on_the_method": {"known_error": "Twenty donors' levels were 0.13 eV from measured ones on average, but the eight deeper than 0.1 eV were 0.3 off and the worst 1.2."}}, "run_times": {"this_property": ["Our DFT code, r²SCAN single point, 2 runs (10 atoms): 7 s (36 k-points) and 14 s (144 k-points) on 4 vCPUs (AMD EPYC).", "Our DFT code, r²SCAN single point with band energies (10 atoms, 36 k-points, bands at 98 k-points): 6 s on 16 vCPUs (AMD EPYC).", "Our DFT code, r²SCAN single point with band energies, 2 runs (10 atoms, 36 k-points): 9 s (bands at 15 k-points) and 12 s (bands at 31 k-points) on 4 vCPUs (AMD EPYC).", "Our DFT code, HSE06 single point with band energies (10 atoms, 60 k-points, bands at 3 k-points): 2.5 min on 16 vCPUs (AMD EPYC).", "Our DFT code, r²SCAN single point with band energies (10 atoms, 96 k-points, bands at 4 k-points): 12 s on 4 vCPUs (Intel Xeon).", "Our DFT code, r²SCAN DFPT Γ-point phonons, permittivity and Born charges with their ground state (10 atoms, 96 k-points, further k-points of its own for the field's response): 47 s on 16 vCPUs (AMD EPYC).", "Our DFT code, r²SCAN DFPT Γ-point phonons with their ground state (10 atoms, 405 k-points): 82 s on 16 vCPUs (AMD EPYC).", "pydefect, finite-size charge corrections, 13 runs: 2 to 3 s each on 4 vCPUs (AMD EPYC), summing to 32 s.", "Its runs, timed or not, include those on the perfect crystal, and the semilocal search for the defect's structures."]}}